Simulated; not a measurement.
{"formula": "Ca4PNBr2", "space_group": "P2/m", "property": "spin–orbit splittings at the band edges", "method": {"name": "r²SCAN with spin–orbit coupling", "program": "dft", "known_error": "In our tests on 11 semiconductors with no atom heavier than tellurium, r²SCAN's split-off energies were typically 5% under the measured ones (in Carrier and Wei, arXiv:cond-mat/0403409), while its gaps are usually too narrow, and its spin splittings have had only one test against measurement (Sakano et al., arXiv:1205.3005)."}, "notes": ["The bands, and so the gap, were made self-consistent with spin–orbit coupling, with no atom moved.", "The crystal has an inversion, which with time reversal keeps every level twofold, so no band's spins are split.", "The remaining notes are on the crystal's structure and ground state.", "The gap in r²SCAN is typically 20 to 30% too narrow, by our tests."], "values": {"r²SCAN_gap_without_the_coupling_eV": 1.7, "r²SCAN_gap_with_the_coupling_eV": 1.7, "valence_top_at": "Γ", "conduction_bottom_at": "Γ", "valence_spin_splitting_meV": 0, "valence_spin_splitting_coefficient_α_eV_Å": 0, "conduction_spin_splitting_meV": 0, "conduction_spin_splitting_coefficient_α_eV_Å": 0}, "structure": {"cell": {"a": 6.896, "b": 3.961, "c": 7.34, "beta": 108.62}, "sites": [["Ca", "2m", 0.2888, 0, 0.8121], ["Ca", "2n", 0.2622, 0.5, 0.1894], ["P", "1a", 0, 0, 0], ["N", "1e", 0.5, 0.5, 0], ["Br", "1f", 0, 0.5, 0.5], ["Br", "1g", 0.5, 0, 0.5]], "relaxed_in": "r²SCAN", "starting_structure": "a calculated one from the Alexandria database"}, "ground_state": {"method": "r²SCAN", "program": "dft", "energy_above_hull_meV_per_atom": 63, "magnetic_order": "none"}, "notes_on_the_results": {"notes": ["Without the coupling, neither edge is a threefold level that lies clear of the other bands, so no split-off energy is given."]}, "run_times": {"this_property": ["r²SCAN+SOC single point with band energies (8 atoms, 48 k-points, with a search for the band edges over many further k-points): 9 s on 16 vCPUs (Intel Xeon)."]}}